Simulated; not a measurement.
{"material": "amorphous Al₀.₇Ga₀.₃O₁.₅ on GaN", "family": "amorphous insulators on GaN and silicon carbide", "design": {"channel": "GaN", "host": "Al", "guest": "Ga", "share": 0.3, "nitrogen": 0}, "what": "one cell of amorphous Al₀.₇Ga₀.₃O₁.₅", "formula": "Al35Ga15O75", "method": "Quenched from the melt with the learned potential PET-MAD, which also gave the vibrations, and relaxed with its cell in r²SCAN (our DFT code). The gap with vibrations is from one snapshot, so its difference from the gap at rest is noisy. A gap is at Γ. It passes over one filled level for every 20 anions, and up to as many empty ones that are spread over fewer than ten atoms. Our DFT code is version 0.2.0, and VASP is version 6.6.1, in our patched build r10. PET-MAD gives forces in two ways, as the gradient of its energy and by a quicker direct prediction, which needn't agree with it. This cell was quenched with the gradient, and the glasses in the method's own check against measurements with the direct forces. The optical permittivity is from r²SCAN in VASP.", "check_against_measurements": {"summary": "Barriers for holes were compared with 18 photoemission values from three groups, mostly of simple oxides on GaN. A change of insulator within one group's values was 0.63 eV off, against 1.03 eV for predicting no change, but among the metal oxides alone it was hardly better than predicting no change. Barriers for electrons failed the same check (1.6 eV off, no better than no change), and oxynitrides, the interface's own dipole and the other properties are unchecked.", "properties": {"barrier for holes": {"bar": "missed, with an error in a change of 0.63 eV, where 0.5 was allowed and predicting no change gives 1.03", "least_change_taken_as_resolved": "0.65 eV"}}, "failed": {"barrier for electrons": "an error in a change of 1.63 eV, against a bar of 0.50 and 1.60 for predicting no change"}}, "known_limit": "Against 12 measured cases on GaN and SiC, ten of this method's conduction edges were within about 0.8 eV, as often high as low. MgO's was about 3 eV too low, and that of an oxide of Al and Ti 1.5 eV too high. So a change in the barrier for electrons between insulators was no better than predicting none.", "caveats": ["By our own rule, a cell is partly crystallised if its cations' strongest Bragg peak is over half a perfect crystal's. Glassy ones have 0.15 to 0.4 of it, and some lie between.", "The hybrid's gaps of these glasses can miss those of real films by about 2 eV either way. Silica's is 9.9 eV against a measured 8.9 (Afanas'ev and Stesmans, 2000), and MgO's barriers on GaN are 2.3 eV for holes and 0.1 for electrons, against a measured 1.2 and 2.8 (Supardan and colleagues, 2019)."], "quench_ps": 14.1, "partly_crystallised": false, "density_g_cm3": 3.739, "optical_permittivity_zz": 2.935, "gap_ev": {"r2scan": 3.88, "hse06": 5.022, "dielectric_dependent_pbe0": 6.703, "dielectric_dependent_pbe0_with_vibrations": 6.481}, "cations": {"Al": {"anions_around": 4.686, "median_bond_angstrom": 1.816}, "Ga": {"anions_around": 4.267, "median_bond_angstrom": 1.868}}, "largest_force_left_ev_angstrom": 0.046, "structure_from_learned_potential": {"lattice_angstrom": [[11.251, 0.0, 0.0], [0.0, 11.251, 0.0], [0.0, 0.0, 11.251]], "sites_fractional": [["Al", 0.9025, 0.2665, 0.3311], ["O", 0.6196, 0.1822, 0.523], ["O", 0.159, 0.2079, 0.5986], ["O", 0.011, 0.9683, 0.7887], ["Al", 0.9067, 0.303, 0.8412], ["Al", 0.4947, 0.27, 0.5539], ["O", 0.4072, 0.0866, 0.985], ["Ga", 0.3713, 0.9755, 0.6285], ["Al", 0.1188, 0.2731, 0.0637], ["Al", 0.6782, 0.0466, 0.4933], ["Ga", 0.9496, 0.815, 0.7869], ["O", 0.9649, 0.2567, 0.0151], ["O", 0.7639, 0.2956, 0.9192], ["O", 0.4372, 0.1016, 0.228], ["O", 0.6213, 0.0741, 0.8428], ["Al", 0.4349, 0.7217, 0.7454], ["Al", 0.1095, 0.3956, 0.2974], ["O", 0.0945, 0.7392, 0.7397], ["Al", 0.6361, 0.6184, 0.3587], ["Al", 0.9052, 0.9869, 0.5417], ["O", 0.2421, 0.1278, 0.7836], ["Ga", 0.8202, 0.4873, 0.4533], ["O", 0.6738, 0.5448, 0.5021], ["O", 0.2877, 0.9233, 0.1143], ["O", 0.2481, 0.2826, 0.9637], ["O", 0.5246, 0.7183, 0.4248], ["O", 0.9421, 0.4579, 0.8496], ["Ga", 0.3705, 0.7362, 0.4649], ["O", 0.5962, 0.9886, 0.3751], ["O", 0.8357, 0.3406, 0.6935], ["Ga", 0.4006, 0.4453, 0.3632], ["O", 0.3179, 0.7374, 0.623], ["O", 0.103, 0.5261, 0.3939], ["Al", 0.0774, 0.5718, 0.5447], ["O", 0.6436, 0.7343, 0.2357], ["O", 0.7803, 0.5561, 0.3076], ["O", 0.4141, 0.1357, 0.6207], ["O", 0.7242, 0.8719, 0.8505], ["O", 0.4966, 0.304, 0.9002], ["Al", 0.4354, 0.6118, 0.9617], ["Ga", 0.1701, 0.0298, 0.1554], ["O", 0.8304, 0.8762, 0.1805], ["O", 0.0555, 0.2505, 0.3671], ["Ga", 0.9831, 0.0731, 0.915], ["Al", 0.9576, 0.5984, 0.9275], ["Al", 0.6993, 0.7026, 0.8422], ["Ga", 0.8611, 0.8019, 0.3341], ["Al", 0.8436, 0.4836, 0.183], ["Al", 0.2649, 0.1278, 0.9329], ["Ga", 0.5761, 0.4149, 0.1577], ["O", 0.9026, 0.5805, 0.0766], ["O", 0.4403, 0.3205, 0.1463], ["O", 0.103, 0.722, 0.5024], ["O", 0.4348, 0.707, 0.0875], ["O", 0.1937, 0.6542, 0.1732], ["O", 0.451, 0.2946, 0.4025], ["Al", 0.7367, 0.7934, 0.5836], ["O", 0.3645, 0.3537, 0.6318], ["O", 0.8464, 0.1628, 0.2254], ["Al", 0.5808, 0.8377, 0.3373], ["Al", 0.1875, 0.5421, 0.0668], ["O", 0.4503, 0.8808, 0.2513], ["O", 0.1251, 0.4157, 0.1322], ["O", 0.1154, 0.5794, 0.9321], ["O", 0.184, 0.5333, 0.665], ["Al", 0.1836, 0.6263, 0.801], ["Al", 0.3356, 0.5058, 0.6167], ["O", 0.983, 0.7196, 0.2814], ["Al", 0.3451, 0.2283, 0.2693], ["Al", 0.4213, 0.0099, 0.3575], ["O", 0.0477, 0.0339, 0.5398], ["O", 0.4627, 0.5716, 0.6821], ["O", 0.814, 0.3235, 0.4488], ["O", 0.7229, 0.7059, 0.006], ["Ga", 0.6401, 0.4003, 0.894], ["O", 0.9994, 0.1848, 0.7925], ["Ga", 0.3176, 0.7737, 0.1873], ["O", 0.862, 0.6575, 0.798], ["Al", 0.442, 0.99, 0.1172], ["Al", 0.7966, 0.2196, 0.0677], ["O", 0.5776, 0.9237, 0.0505], ["Ga", 0.1422, 0.1393, 0.4504], ["Ga", 0.61, 0.9409, 0.7525], ["O", 0.8584, 0.9633, 0.3902], ["O", 0.6954, 0.5125, 0.7858], ["Al", 0.7447, 0.2648, 0.5857], ["O", 0.3489, 0.5555, 0.4695], ["Al", 0.1019, 0.0789, 0.695], ["Al", 0.3815, 0.3563, 0.0049], ["O", 0.0461, 0.9947, 0.2424], ["Al", 0.2926, 0.2225, 0.6699], ["O", 0.2852, 0.1067, 0.3796], ["Al", 0.8954, 0.0126, 0.2359], ["O", 0.9454, 0.4, 0.2628], ["O", 0.9239, 0.537, 0.5781], ["O", 0.9669, 0.7684, 0.9535], ["O", 0.6054, 0.3657, 0.626], ["Al", 0.8539, 0.5005, 0.7261], ["O", 0.3292, 0.5022, 0.009], ["O", 0.2662, 0.3689, 0.3077], ["Al", 0.6091, 0.5282, 0.6459], ["O", 0.3248, 0.6667, 0.8485], ["O", 0.3971, 0.9136, 0.4809], ["O", 0.6617, 0.7006, 0.6797], ["O", 0.5599, 0.4958, 0.0078], ["Ga", 0.867, 0.7513, 0.0804], ["O", 0.4578, 0.8842, 0.7386], ["O", 0.8806, 0.8495, 0.6227], ["O", 0.6562, 0.9298, 0.5968], ["Al", 0.5412, 0.1607, 0.9444], ["O", 0.5351, 0.5093, 0.2856], ["O", 0.8118, 0.1085, 0.5647], ["Al", 0.7, 0.9982, 0.9697], ["O", 0.2097, 0.1897, 0.171], ["O", 0.2629, 0.7609, 0.3443], ["O", 0.5392, 0.6952, 0.8713], ["O", 0.2119, 0.95, 0.6529], ["Al", 0.172, 0.804, 0.6183], ["O", 0.1297, 0.0738, 0.9949], ["Ga", 0.5911, 0.7625, 0.084], ["Al", 0.1247, 0.6793, 0.3311], ["O", 0.8476, 0.052, 0.0038], ["O", 0.6517, 0.1427, 0.0536], ["O", 0.7375, 0.7628, 0.4303], ["O", 0.7362, 0.3709, 0.1428]]}, "structure_after_r2scan": {"lattice_angstrom": [[11.208, 0.033, 0.062], [0.033, 11.266, -0.09], [0.062, -0.09, 11.222]], "sites_fractional": [["Al", 0.9039, 0.2677, 0.33], ["O", 0.6268, 0.1822, 0.5075], ["O", 0.1626, 0.2054, 0.5977], ["O", 0.0096, 0.9708, 0.7874], ["Al", 0.9066, 0.3043, 0.8351], ["Al", 0.4995, 0.266, 0.5482], ["O", 0.406, 0.0858, 0.9854], ["Ga", 0.3731, 0.9738, 0.6272], ["Al", 0.1179, 0.2735, 0.0641], ["Al", 0.6862, 0.043, 0.4861], ["Ga", 0.9486, 0.8171, 0.7913], ["O", 0.9648, 0.2538, 0.0179], ["O", 0.7652, 0.2929, 0.9155], ["O", 0.4375, 0.1015, 0.2266], ["O", 0.6194, 0.0726, 0.8422], ["Al", 0.436, 0.7218, 0.746], ["Al", 0.1099, 0.396, 0.2965], ["O", 0.0953, 0.7416, 0.7425], ["Al", 0.6387, 0.6187, 0.3613], ["Al", 0.903, 0.989, 0.5558], ["O", 0.2467, 0.1272, 0.7819], ["Ga", 0.8202, 0.4865, 0.4536], ["O", 0.67, 0.5383, 0.5022], ["O", 0.2836, 0.9235, 0.1143], ["O", 0.247, 0.2811, 0.9633], ["O", 0.5255, 0.7189, 0.4268], ["O", 0.9419, 0.458, 0.85], ["Ga", 0.3692, 0.7337, 0.4655], ["O", 0.5934, 0.986, 0.3739], ["O", 0.838, 0.3426, 0.6912], ["Ga", 0.402, 0.4446, 0.3608], ["O", 0.3179, 0.7382, 0.6245], ["O", 0.1006, 0.5283, 0.3915], ["Al", 0.0769, 0.5733, 0.5442], ["O", 0.6453, 0.7364, 0.2381], ["O", 0.781, 0.5531, 0.3077], ["O", 0.4193, 0.1335, 0.616], ["O", 0.7257, 0.8721, 0.8488], ["O", 0.4959, 0.3027, 0.8992], ["Al", 0.4361, 0.6113, 0.9607], ["Ga", 0.1655, 0.0317, 0.1569], ["O", 0.8311, 0.8803, 0.1867], ["O", 0.0558, 0.2534, 0.3689], ["Ga", 0.983, 0.0776, 0.9147], ["Al", 0.9568, 0.5995, 0.928], ["Al", 0.6999, 0.7033, 0.8426], ["Ga", 0.8587, 0.8052, 0.3382], ["Al", 0.8447, 0.4818, 0.1813], ["Al", 0.2647, 0.1261, 0.9319], ["Ga", 0.5765, 0.4156, 0.155], ["O", 0.9031, 0.5819, 0.0783], ["O", 0.44, 0.3216, 0.1444], ["O", 0.102, 0.7227, 0.5039], ["O", 0.4352, 0.7056, 0.0886], ["O", 0.1904, 0.6559, 0.1708], ["O", 0.4517, 0.2942, 0.3993], ["Al", 0.7395, 0.7901, 0.5857], ["O", 0.366, 0.3522, 0.6293], ["O", 0.8443, 0.1636, 0.2267], ["Al", 0.5713, 0.8374, 0.3361], ["Al", 0.1862, 0.5428, 0.0644], ["O", 0.4455, 0.8805, 0.2491], ["O", 0.1268, 0.417, 0.1312], ["O", 0.1149, 0.58, 0.9306], ["O", 0.1835, 0.5346, 0.6637], ["Al", 0.1844, 0.6286, 0.8009], ["Al", 0.336, 0.5037, 0.6156], ["O", 0.9841, 0.7281, 0.2803], ["Al", 0.3447, 0.2283, 0.2685], ["Al", 0.4199, 0.0122, 0.3574], ["O", 0.0454, 0.0344, 0.5398], ["O", 0.4622, 0.5697, 0.6825], ["O", 0.8168, 0.3231, 0.45], ["O", 0.7246, 0.7091, 0.0066], ["Ga", 0.6411, 0.3978, 0.8911], ["O", 0.0039, 0.1873, 0.7919], ["Ga", 0.3147, 0.7744, 0.1863], ["O", 0.8627, 0.657, 0.7999], ["Al", 0.439, 0.9891, 0.1157], ["Al", 0.7966, 0.2183, 0.0652], ["O", 0.5772, 0.9238, 0.0509], ["Ga", 0.1386, 0.1381, 0.4484], ["Ga", 0.6128, 0.9406, 0.7487], ["O", 0.8443, 0.9701, 0.4018], ["O", 0.6958, 0.512, 0.7856], ["Al", 0.746, 0.2627, 0.5857], ["O", 0.3494, 0.5546, 0.4697], ["Al", 0.1048, 0.0799, 0.694], ["Al", 0.3798, 0.3557, 0.0043], ["O", 0.0443, 0.0034, 0.2543], ["Al", 0.2966, 0.2209, 0.6676], ["O", 0.2839, 0.1072, 0.3779], ["Al", 0.8921, 0.0157, 0.2449], ["O", 0.9465, 0.3983, 0.2599], ["O", 0.9234, 0.5384, 0.5785], ["O", 0.9664, 0.7699, 0.9562], ["O", 0.6064, 0.3592, 0.6297], ["Al", 0.8552, 0.5016, 0.7262], ["O", 0.3291, 0.5021, 0.0059], ["O", 0.2661, 0.3693, 0.308], ["Al", 0.6089, 0.5231, 0.6473], ["O", 0.3252, 0.6682, 0.8497], ["O", 0.3944, 0.9125, 0.4774], ["O", 0.6625, 0.6994, 0.6808], ["O", 0.5611, 0.4959, 0.006], ["Ga", 0.8676, 0.753, 0.0851], ["O", 0.4601, 0.8831, 0.7363], ["O", 0.8813, 0.8487, 0.6274], ["O", 0.6592, 0.9277, 0.592], ["Al", 0.5397, 0.1607, 0.9452], ["O", 0.536, 0.5112, 0.2844], ["O", 0.8088, 0.1088, 0.5838], ["Al", 0.6988, 0.9986, 0.9683], ["O", 0.2078, 0.1908, 0.1708], ["O", 0.263, 0.7567, 0.3447], ["O", 0.5396, 0.6959, 0.8719], ["O", 0.212, 0.9508, 0.6513], ["Al", 0.1713, 0.8047, 0.6199], ["O", 0.1295, 0.0719, 0.9945], ["Ga", 0.591, 0.7632, 0.0859], ["Al", 0.1233, 0.6801, 0.3308], ["O", 0.8455, 0.0532, 0.0006], ["O", 0.6502, 0.1444, 0.0527], ["O", 0.746, 0.7488, 0.4359], ["O", 0.7372, 0.3705, 0.139]]}, "run_times": ["r²SCAN and HSE06 on the channel's crystal in our DFT code (4 atoms): 11 s on 16 vCPUs (Intel Xeon).", "melt and quench of the insulator on the channel with PET-MAD, 10 runs (302 atoms): 811 to 1,834 s each on 16 vCPUs (AMD EPYC, Intel Xeon).", "r²SCAN relaxation of the stack in our DFT code, 10 runs (392 atoms): 321 to 661 s each on 16 vCPUs (AMD EPYC, Intel Xeon).", "melt, quench and vibrations of the glass with PET-MAD, on its energy's gradient, 6 runs (125 atoms): 5,572 to 5,765 s each on 4 vCPUs (AMD EPYC).", "r²SCAN relaxation of the glass in our DFT code, 6 runs (125 atoms): 160 to 303 s each on 16 vCPUs (AMD EPYC, Intel Xeon).", "levels of the glass in our DFT code, once with HSE06 and twice with dielectric-dependent PBE0, 6 runs (125 atoms): 225 to 389 s each on 16 vCPUs (AMD EPYC, Intel Xeon)."]}